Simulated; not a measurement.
{"formula": "BiI3", "space_group": "P-31m", "property": "point defect", "of": {"defect": "interstitial H"}, "method": {"name": "HSE06 supercell at one k-point, with the atoms held where r²SCAN+rVV10 left them after a search in PBEsol, and corrected for its size", "program": "VASP 6.6.1, with our DFT code for the band gap and the permittivities, and pydefect 0.10.1 for the correction", "known_error": "Hydrogen's levels were 0.09 eV from measured ones on average in eight semiconductors."}, "notes": ["Charges from +1 to −1 were calculated, in a supercell of 48 atoms whose images lie 13.0 Å apart. There, at one mean-value k-point, away from Γ, VASP relaxed eleven defect structures with PBEsol, and then, with r²SCAN+rVV10, the best at each charge that the defect held. A relaxation stops, often at its first step in the second functional, once it is predicted to gain under 4 meV more in the first or 8 meV in the second, and that gain is counted. One that runs out of steps may have up to 50 meV left. The size correction (after Kumagai and Oba) uses a static permittivity of 6.0 to 17.3 by axis.", "Only the nearest neighbours are listed, so longer bonds may be left out.", "In such a compound of Bi, HSE06's gap may be too wide as well as too narrow, and the levels' depths err with it.", "The remaining notes are on the crystal's structure and ground state.", "Without spin–orbit coupling, the gap in r²SCAN+rVV10 of a compound of Pb, Bi or Po can be far wider than the real one, as it is in PbTe and Bi₂Te₃.", "With spin–orbit coupling a gap in r²SCAN+rVV10 is usually too narrow, so it needn't be nearer the real one than the gap without."], "values": {"host_band_gap_eV": 2.88, "stable_charges": [1, -1], "transition_levels": [{"charges": "+1/-1", "above_valence_band_eV": 1.99, "below_conduction_band_eV": 0.89}]}, "structure": {"cell": {"a": 7.532, "c": 7.001}, "sites": [["Bi", "2c", "1/3", "2/3", 0], ["I", "6k", 0.3336, 0, 0.2572]], "relaxed_in": "r²SCAN+rVV10", "starting_structure": "a calculated one from the Materials Project"}, "ground_state": {"method": "r²SCAN+rVV10", "program": "our DFT code", "energy_above_hull_meV_per_atom": 0, "magnetic_order": "none"}, "notes_on_the_results": {"notes": ["VASP then ran HSE06 on four of the defect's structures and on the perfect cell, with the atoms held. Those are the states that were stable in r²SCAN or might become so, and the hybrid hasn't tested any other charge. The valence-band top is the perfect cell's highest level, moved by r²SCAN's step from its k-point to the true top, and the gap of 2.9 eV is HSE06's by our DFT code. These values leave out spin–orbit coupling, which narrows the ground state's gap by 1.29 eV.", "As the Fermi level rises through the gap, the defect's charge goes from +1 to −1. (+1/−1) lies 1.99 eV above the valence-band top and 0.89 eV below the conduction-band bottom. It takes more than one electron at once (negative U), and there the charge 0 lies 0.45 eV higher.", "Counting from the valence-band top, the study from r²SCAN+rVV10's energies, in the same gap, has (+1/−1) at 1.92 eV.", "At a charge of +1, it has 2 I at 1.83 to 2.07 Å. At a charge of −1, it has 2 Bi at 2.00 to 2.09 Å."]}, "run_times": {"this_property": ["Our DFT code, r²SCAN single point, 2 runs (8 atoms): 8 s (36 k-points) and 12 s (150 k-points) on 4 vCPUs (AMD EPYC).", "Our DFT code, r²SCAN single point with band energies, 3 runs (8 atoms, 36 k-points): from 8 s (bands at 3 k-points) to 15 s (bands at 38 k-points) on 4 vCPUs (AMD EPYC), summing to 34 s.", "Our DFT code, HSE06 single point (8 atoms, 36 k-points): 43 s on 16 vCPUs (AMD EPYC).", "Our DFT code, r²SCAN single point with band energies (8 atoms, 4×4×4 k-mesh, bands at 4 k-points): 11 s on 4 vCPUs (AMD EPYC).", "Our DFT code, r²SCAN DFPT Γ-point phonons, permittivity and Born charges with their ground state (8 atoms, 4×4×4 k-mesh, further k-points of its own for the field's response): 37 s on 16 vCPUs (AMD EPYC).", "pydefect, finite-size charge corrections, 22 runs: 2 to 4 s each on 4 vCPUs, summing to 60 s.", "Its runs, timed or not, include those on the perfect crystal, and the semilocal search for the defect's structures."]}}